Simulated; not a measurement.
{"formula": "InGaAs2", "space_group": "P-4m2", "property": "point defect", "of": {"defect": "As on In's site"}, "method": {"name": "DD-RSH-CAM supercell at one k-point, with the atoms held where r²SCAN+rVV10 left them after a search in PBEsol, and corrected for its size", "program": "VASP 6.6.1, with our DFT code for the band gap and the permittivities, and pydefect 0.10.1 for the correction", "known_error": "This sort of defect wasn't checked systematically, but donors' levels deeper than 0.1 eV were 0.4 eV from measured ones on average, and anion vacancies' 0.2 eV."}, "notes": ["Only the nearest neighbours are listed, so longer bonds may be left out."], "caution": "Some of these results are doubtful; see the notes after them.", "values": {"host_band_gap_eV": 0.8, "stable_charges": [2, 1, 0], "further_charges_may_be_stable": true, "transition_levels": [{"charges": "+2/+1", "above_valence_band_eV": 0.42, "below_conduction_band_eV": 0.38}, {"charges": "+1/0", "above_valence_band_eV": 0.75, "below_conduction_band_eV": 0.05}]}, "structure": {"cell": {"a": 4.136, "c": 5.898}, "sites": [["In", "1a", 0, 0, 0], ["Ga", "1c", 0.5, 0.5, 0.5], ["As", "2g", 0, 0.5, 0.2702]], "relaxed_in": "r²SCAN+rVV10", "starting_structure": "a calculated one from the Materials Project"}, "ground_state": {"method": "r²SCAN+rVV10", "program": "our DFT code", "energy_above_hull_meV_per_atom": 23, "magnetic_order": "none"}, "notes_on_the_results": {"notes": ["Charges from +2 to 0 were calculated, in a supercell of 48 atoms whose images lie 11.0 Å apart. There, at one mean-value k-point, away from Γ, VASP relaxed eight defect structures with PBEsol, and then, with r²SCAN+rVV10, the best at each charge that the defect held. A relaxation stops, often at its first step in the second functional, once it is predicted to gain under 4 meV more in the first or 8 meV in the second, and that gain is counted. One that runs out of steps may have up to 50 meV left. The size correction (after Kumagai and Oba) uses a static permittivity of 14.7 to 15.3 by axis. Across a direct gap of only 0.37 eV that permittivity may be too large, and so the correction too small.", "VASP then ran DD-RSH-CAM on three of the defect's structures and on the perfect cell, with the atoms held. Those are the states that were stable in r²SCAN or might become so, and the hybrid hasn't tested any other charge. The valence-band top is the perfect cell's highest level, moved by r²SCAN's step from its k-point to the true top, and the gap of 0.8 eV is DD-RSH-CAM's by our DFT code. DD-RSH-CAM's share of exact exchange falls from 100% at short range to 8% at long range, which is the inverse of the crystal's electronic permittivity, and is half way between at 0.4 Å.", "As the Fermi level rises through the gap, the defect's charge goes from +2 to +1, then 0. (+2/+1) lies 0.42 eV above the valence-band top and 0.38 eV below the conduction-band bottom. (+1/0) lies 0.75 eV above the valence-band top and 0.05 eV below the conduction-band bottom. No negative state was found to be stable in the gap.", "Counting from the valence-band top, the study from r²SCAN+rVV10's energies, in HSE06's gap of 0.7 eV, has (+2/+1) at 0.23 eV; (+1/0) at 0.59 eV. That puts (+2/+1) 0.47 eV and (+1/0) 0.12 eV below HSE06's conduction-band bottom.", "At a charge of +2, it has 4 As at 2.49 Å, where In had 4 As at 2.61 Å. At a charge of +1, with one unpaired electron and 76% of the atoms' spin on five As, it has 4 As at 2.54 Å, where In had 4 As at 2.61 Å. At a charge of 0, it has 4 As at 2.59 to 2.62 Å, where In had 4 As at 2.61 Å.", "No run was made at a negative charge, since the search stops where PBEsol shows no level of the defect's own for more electrons, so such a state isn't ruled out.", "The remaining notes are on the crystal's structure and ground state.", "Another structure of this formula, one from Alexandria in space group I-42d, lies 15 meV per atom below the crystal.", "In r²SCAN+rVV10, a gap as narrow as this crystal's is often half the real one, or less."]}, "run_times": {"this_property": ["Our DFT code, r²SCAN DFPT permittivity and Born charges with their ground state (4 atoms, 392 k-points, further k-points of its own for the field's response): 67 s on 4 vCPUs (AMD EPYC).", "Our DFT code, RPA@r²SCAN dielectric matrix at one q-point with its ground state (4 atoms, 4 k-points, 905 empty bands, 150 eV screening cutoff): 5 s on 16 vCPUs (AMD EPYC).", "Our DFT code, DD-RSH-CAM single point (4 atoms, 245 k-points): 20 s on 16 vCPUs (AMD EPYC).", "Our DFT code, DD-RSH-CAM's screened stand-in single point with band energies (4 atoms, 245 k-points, bands at 1 k-point): 24 s on 16 vCPUs (AMD EPYC).", "Our DFT code, r²SCAN single point, 2 runs (4 atoms): 5 s (96 k-points) and 10 s (392 k-points) on 4 vCPUs (AMD EPYC).", "Our DFT code, r²SCAN single point with band energies, 4 runs (4 atoms): from 6 s (216 k-points, bands at 3 k-points) to 14 s (216 k-points, bands at 138 k-points) on 4 vCPUs (AMD EPYC), summing to 34 s.", "Our DFT code, HSE06 single point with band energies (4 atoms, 245 k-points, bands at 1 k-point): 33 s on 16 vCPUs (AMD EPYC).", "Our DFT code, r²SCAN DFPT Γ-point phonons, permittivity and Born charges with their ground state (4 atoms, 392 k-points, further k-points of its own for the field's response): 38 s on 16 vCPUs (AMD EPYC).", "pydefect, finite-size charge corrections, 7 runs: 2 to 3 s each on 4 vCPUs, summing to 17 s.", "Its runs, timed or not, include those on the perfect crystal, and the semilocal search for the defect's structures."]}}